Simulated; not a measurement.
{"formula": "Ag5BiF8", "space_group": "I-4m2", "property": "refractive index and optical absorption", "method": {"name": "r²SCAN by independent particles, moved to HSE06's gap, without excitons, local fields, phonons or spin–orbit coupling", "program": "dft", "known_error": "In our tests on 54 crystals with direct gaps over 1.2 eV, it missed the refractive index measured below the gap by 3% on average, while Abbe numbers were about a quarter too high, and absorption near the edge was often only half the measured."}, "notes": ["If p, d or f levels of Bi form a band edge, spin–orbit coupling mixes them, which can brighten a weak or forbidden transition, though not one that parity forbids.", "The onsets share the error of HSE06's gap. In our tests on 80 compounds of Cu or Ag, HSE06 missed the measured gap by 0.35 eV on average, and was usually too narrow.", "Coordinates of k are in the reciprocal axes of the conventional cell.", "The remaining notes are on the crystal's structure and ground state.", "r²SCAN puts Cu's and Ag's filled d levels too high, so such a compound's gap is typically 1 to 2 eV too narrow, and can close."], "caution": "Some of these results are doubtful; see the notes after them.", "values": {"refractive_index_at_long_wavelengths": 1.86, "electronic_permittivity": 3.47, "refractive_index_at_589_nm": 1.92, "refractive_index_at_589_nm_by_polarisation": {"across c": 1.91, "along c": 1.94}, "birefringence_at_long_wavelengths": 0.028, "birefringence_at_589_nm": 0.035, "abbe_number": 19, "onset_of_direct_absorption_at_1_per_μm_eV": 3.53, "onset_above_band_gap_eV": 0.47, "onset_of_direct_absorption_at_10_per_μm_eV": 3.8, "direct_absorption_at_589_nm_per_μm": 0, "efficiency_of_an_ideal_solar_cell_0.5_μm_thick_by_direct_absorption_percent": 1.0}, "structure": {"cell": {"a": 7.478, "c": 7.419}, "sites": [["Ag", "2a", 0, 0, 0], ["Ag", "8i", 0.249, 0, 0.328], ["Bi", "2c", 0, 0.5, 0.25], ["F", "8i", 0.2051, 0, 0.6539], ["F", "8i", 0.3168, 0, 0.0143]], "relaxed_in": "r²SCAN", "starting_structure": "a calculated one from the Alexandria database"}, "ground_state": {"method": "r²SCAN", "program": "dft", "energy_above_hull_meV_per_atom": 7, "magnetic_order": "none"}, "notes_on_the_results": {"notes": ["Every transition is moved up by 1.35 eV, which makes the least direct gap 3.53 eV, as in HSE06. The band gap in HSE06 is 3.06 eV, and without phonons nothing is absorbed between the two.", "The transition across r²SCAN's least direct gap, at a point near k = (0, 0, 0.17), is weak: its Kane energy 2|p|²/m is 0.07 eV, as a mean over polarisations (0.00 across c and 0.20 along c). That is summed over the 2 transitions within about 0.03 eV of the lowest. The first transition at that point whose mean Kane energy is 1 eV or more lies 2.86 eV higher.", "Up to 11 eV, the mean ε₂, smoothed, has peaks of 1.7 at 4.2 eV, 1.9 at 5.9 eV and 2.9 at 7.7 eV.", "Sunlight (AM1.5G) offers 1.6 mA/cm² above the band gap of 3.06 eV, of which a film 500 nm thick on a mirror, with no reflection at its front, absorbs 0.4 by direct transitions. With only the radiative loss of a perfect absorber with that gap, a film's efficiency would be 1.0%. With so indirect a gap a real film also absorbs with a phonon's help, as silicon does, and could be far more efficient.", "Spin–orbit coupling, which is left out, narrows the least direct gap by 0.09 eV, and may move the onsets by as much.", "The remaining notes are on the crystal's structure and ground state.", "Another structure of this formula, one built by analogy with a form of TlAg₅F₈, in space group I-4, lies 6 meV per atom below the crystal."]}, "run_times": {"this_property": ["HSE06 single point with band energies (14 atoms, 45 k-points, bands at 5 k-points): 40 s on 16 vCPUs (AMD EPYC).", "r²SCAN single point with independent-particle optics, 2 runs (14 atoms, 5×5×5 k-mesh): 18 s (1 k-point for the optics, 21 empty bands) and 2.3 min (44 empty bands) on 4 vCPUs (AMD EPYC).", "Together these used 21 vCPU-minutes."]}}